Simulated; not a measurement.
{"formula": "CaPtAl", "space_group": "Pnma", "property": "surface energy and work function", "of": {"face": "(0 0 1)", "termination": "Ca, with Pt at 0.43 Å beneath it as cut"}, "method": {"name": "r²SCAN on a slab", "program": "dft", "known_error": "In our r²SCAN tests, work functions were 0.2 eV too low on average and up to 0.7 (37 faces of 16 crystals), and five elements' mean surface energies within 21% of measurement; compounds' are untested."}, "notes": ["The surface stress is rough: in our test on one face of a metal, it went from 0.8 to 1.9 N/m with the mesh and the thickness.", "The cut breaks 19.6 Ca–Al (3.14 to 3.19 Å), 13.1 Ca–Pt (2.99 Å) and 6.5 Pt–Al (2.69 Å) bonds per nm², for the two new faces together.", "The slab is bare and stoichiometric. A learned potential (PET-OMat) chose its cut and starting positions, from which r²SCAN relaxed it. A reconstruction may have been missed, and no other thickness was tried.", "The values leave out spin–orbit coupling."], "caution": "The crystal's structure or ground state is in some doubt; see the notes after the results.", "values": {"surface_energy_J_per_m2": 1.17, "work_function_eV": 2.79, "tensile_surface_stress_averaged_over_directions_N_per_m": 1.0, "outer_atoms_move_out_from_slab_middle_A": {"Ca": 0.12}}, "structure": {"cell": {"a": 7.142, "b": 4.278, "c": 7.814}, "sites": [["Ca", "4c", 0.0246, 0.25, 0.1754], ["Pt", "4c", 0.2866, 0.25, 0.8802], ["Al", "4c", 0.1409, 0.25, 0.5627]], "relaxed_in": "r²SCAN", "starting_structure": "a measured one from the Crystallography Open Database", "slab": {"atoms": 24, "thickness_A": 15.6, "surface_cell": {"a": 4.28, "b": 7.14, "gamma": 90.0}}}, "ground_state": {"method": "r²SCAN", "program": "dft", "energy_above_hull_meV_per_atom": 0, "magnetic_order": "none"}, "notes_on_the_results": {"notes": ["The remaining notes are on the crystal's structure and ground state.", "Learned potentials relaxed some other structures of this formula and put them higher, and DFT didn't calculate them, so one may still be lower."]}, "run_times": {"this_property": ["The learned potential PET-OMat, first guess at the structure, which DFT may not use (12 atoms): 10 s on 4 vCPUs (AMD EPYC).", "The learned potential PET-OMat, screening and relaxations of candidate slabs, 3 runs (at most 112 atoms): from 31 s (1 face) to 3.9 min (14 faces) on 16 vCPUs, summing to 5.0 min.", "r²SCAN relaxation in a fixed cell, 3 runs (24 atoms, cell with vacuum): from 21 s (45 k-points, 5 steps) to 43 s (54 k-points, 4 steps) on 16 vCPUs (AMD EPYC), summing to 89 s.", "r²SCAN single point, 6 runs: from 14 s (12 atoms, 910 k-points) to 43 s (24 atoms, 104 k-points, cell with vacuum) on 16 vCPUs (AMD EPYC), summing to 2.7 min.", "Together these used 2.5 vCPU-hours.", "These runs were for 3 cuts of its faces together."]}}